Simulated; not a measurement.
{"formula": "BaN", "space_group": "C2/m", "property": "a calculation that gave no result", "of": {"calculation": "the spins' linear response", "settings": {"transition": "Curie", "functional": "r2SCAN"}}, "method": {"name": "the spins' linear response, for the crystal as relaxed in r²SCAN+rVV10", "program": "dft"}, "caution": "The crystal's structure or ground state is in some doubt; see the notes after the results.", "structure": {"cell": {"a": 7.99, "b": 4.017, "c": 8.07, "beta": 114.69}, "sites": [["Ba", "4i", 0.2268, 0, 0.2018], ["N", "4i", 0.4481, 0, 0.045]], "relaxed_in": "r²SCAN+rVV10", "starting_structure": "a calculated one from the Alexandria database"}, "ground_state": {"method": "r²SCAN+rVV10", "program": "dft", "energy_above_hull_meV_per_atom": 63, "magnetic_order": "ferromagnetic", "kind_of_order_is_decided_in_this_method": false}, "notes_on_the_results": {"notes": ["The calculation in r²SCAN gave no ordering temperature. The response couldn't be completed, as happens where a moment dies on the finer mesh or the state is unstable, so there are no values.", "The remaining notes are on the crystal's structure and ground state.", "The crystal's relaxation began in space group P-1 with 4 atoms in the primitive cell, and ended within 0.03 Å of the higher symmetry of space group C2/m.", "Another structure of this formula, one built by analogy with a form of SrN, in space group C2/m too but with its atoms arranged differently, lies 41 meV per atom below the crystal.", "The magnetic order is undecided, since no order with opposed spins was tried. DFT often gives a metal weak moments that the real one lacks, so this one's may not be real."]}, "run_times": {"this_calculation": ["r²SCAN single point (4 atoms, 140 k-points, spin-polarised, light settings): 9 s on 4 vCPUs (Intel Xeon).", "r²SCAN single point with exchange couplings, stopped by an error (4 atoms, 792 k-points, spin-polarised): 2.4 min on 16 vCPUs (AMD EPYC).", "Together these used 39 vCPU-minutes."]}}